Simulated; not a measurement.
{"series": "a molecule that takes the H off one passivated site (at H111, a dangling bond on Si, backed by two Si and one O) in a stack of SiO₂ on strained Si₀.₇₅Ge₀.₂₅(001), by the molecule", "what_changes": "the molecule", "about": "These values are gathered from the members' own records, and the series may have further members that aren't given here. A pair of members is compared in the methods that have both. The methods disagree on it if two put it in opposite orders, each by more than any stated margin, and it's otherwise too close to tell if one is within that margin. Signs are counted likewise. A percentage is null where the mean size is within the margin. Agreement between methods doesn't show that they're right.", "quantities": [{"quantity": "the barrier from the start, in eV", "methods_and_checks": [{"for": ["HF"], "about": "Plane-wave PAW DFT, with waves that fade out about a cutoff of 510 eV and end at 561, the one k-point (¼, ¼, ¼) and 0.01 eV of Gaussian smearing. A learned potential proposed each route, and r²SCAN and HSE06 each relaxed its ends and its elastic band, unless a member's note says otherwise. The other hybrids are single points on HSE06's path, and the other functionals on r²SCAN's. Each member has its own lowest route, so the partner atoms can differ, as well as what the series changes. A route has a start and an end. Each is this route's own local minimum, with the reactants or the products side by side, and their lowest form can lie well under it. A site alone was relaxed once from the clean stack's structure, with no search for lower forms. Against 10 measured activation energies of H₂'s reaction with dangling bonds and of the H's loss, with zero-point terms, HSE06 was 0.35 eV off on average (16% of their size). That missed our marks, but beat predicting no change between like cases. The others' mean misses were: HISS 0.36 eV (17%), r²SCAN 0.39 eV (18%). At the Si and Ge of a channel, its barriers counted from H₂ in the gas were on average 0.33 eV too low (21%), and its energies to free an H atom 0.48 eV too high (18%). Some of the measured barriers count from H₂ dissolved in the oxide, which could move that first error by 0.1 eV (6%) either way. Those are all in Si, SiGe, SiC or SiO₂, and no other material's, passivant's or step's energy was checked. On SiO₂ on strained Si₀.₇₅Ge₀.₂₅(001): The disorder of so small a cell leaves a built-in field of about 0.5 V/nm in the film, in HSE06, which shifts its levels with depth. The alloy's order has two planes of pure Si and two of half Ge in turn, which a trend with depth will follow. The three planes beside interface 2 have no Ge."}, {"for": ["H₂"], "about": "Plane-wave PAW DFT, with waves that fade out about a cutoff of 510 eV and end at 561, the one k-point (¼, ¼, ¼) and 0.01 eV of Gaussian smearing. A learned potential proposed each route, and r²SCAN and HSE06 each relaxed its ends and its elastic band, unless a member's note says otherwise. The other hybrids are single points on HSE06's path, and the other functionals on r²SCAN's. Each member has its own lowest route, so the partner atoms can differ, as well as what the series changes. A route has a start and an end. Each is this route's own local minimum, with the reactants or the products side by side, and their lowest form can lie well under it. Against 10 measured activation energies of H₂'s reaction with dangling bonds and of the H's loss, with zero-point terms, HSE06 was 0.35 eV off on average (16% of their size). That missed our marks, but beat predicting no change between like cases. The others' mean misses were: HISS 0.36 eV (17%), r²SCAN 0.39 eV (18%). At the Si and Ge of a channel, its barriers counted from H₂ in the gas were on average 0.33 eV too low (21%), and its energies to free an H atom 0.48 eV too high (18%). Some of the measured barriers count from H₂ dissolved in the oxide, which could move that first error by 0.1 eV (6%) either way. Those are all in Si, SiGe, SiC or SiO₂, and no other material's, passivant's or step's energy was checked. On SiO₂ on strained Si₀.₇₅Ge₀.₂₅(001): The disorder of so small a cell leaves a built-in field of about 0.5 V/nm in the film, in HSE06, which shifts its levels with depth. The alloy's order has two planes of pure Si and two of half Ge in turn, which a trend with depth will follow. The three planes beside interface 2 have no Ge."}], "members": [{"member": "HF", "note": "In HSE06 and r²SCAN the program warned that an end may lie above its minimum, which would make the barrier from it too low. In r²SCAN another route's end, with the products placed otherwise, lies 0.62 eV under this one's, so the barrier from there is that much higher.", "HSE06": 1.34, "HISS": 1.45, "r²SCAN": 1.23, "r²SCAN+rVV10": 1.23, "RPBE": 1.2}, {"member": "H₂", "note": "In r²SCAN another route's end, with the products placed otherwise, lies 0.21 eV under this one's, so the barrier from there is that much higher.", "HSE06": 1.45, "HISS": 1.66, "r²SCAN": 1.48, "r²SCAN+rVV10": 1.47, "RPBE": 1.34}], "agreement": {"margin": 0.05, "all methods": {"on_each_member's_sign": {"agree": 2, "disagree": 0}, "on_each_pair's_order": {"agree": 1, "disagree": 0}}, "HISS against HSE06": {"on_each_member's_sign": {"agree": 2, "disagree": 0}, "on_each_pair's_order": {"agree": 1, "disagree": 0}, "mean_difference": 0.16, "mean_absolute_difference_as_percent_of_the_mean_size": 11.5, "mean_absolute_difference_in_changes_between_members_as_percent_of_their_mean_size": 90.9}, "r²SCAN against HSE06": {"on_each_member's_sign": {"agree": 2, "disagree": 0}, "on_each_pair's_order": {"agree": 1, "disagree": 0}, "mean_difference": -0.04, "mean_absolute_difference_as_percent_of_the_mean_size": 5.0, "mean_absolute_difference_in_changes_between_members_as_percent_of_their_mean_size": 127.3}, "r²SCAN+rVV10 against HSE06": {"on_each_member's_sign": {"agree": 2, "disagree": 0}, "on_each_pair's_order": {"agree": 1, "disagree": 0}, "mean_difference": -0.045, "mean_absolute_difference_as_percent_of_the_mean_size": 4.7, "mean_absolute_difference_in_changes_between_members_as_percent_of_their_mean_size": 118.2}, "RPBE against HSE06": {"on_each_member's_sign": {"agree": 2, "disagree": 0}, "on_each_pair's_order": {"agree": 1, "disagree": 0}, "mean_difference": -0.125, "mean_absolute_difference_as_percent_of_the_mean_size": 9.0, "mean_absolute_difference_in_changes_between_members_as_percent_of_their_mean_size": 27.3}}}, {"quantity": "the reverse barrier, in eV", "methods_and_checks": [{"for": ["HF"], "about": "Plane-wave PAW DFT, with waves that fade out about a cutoff of 510 eV and end at 561, the one k-point (¼, ¼, ¼) and 0.01 eV of Gaussian smearing. A learned potential proposed each route, and r²SCAN and HSE06 each relaxed its ends and its elastic band, unless a member's note says otherwise. The other hybrids are single points on HSE06's path, and the other functionals on r²SCAN's. Each member has its own lowest route, so the partner atoms can differ, as well as what the series changes. A route has a start and an end. Each is this route's own local minimum, with the reactants or the products side by side, and their lowest form can lie well under it. A site alone was relaxed once from the clean stack's structure, with no search for lower forms. Against 10 measured activation energies of H₂'s reaction with dangling bonds and of the H's loss, with zero-point terms, HSE06 was 0.35 eV off on average (16% of their size). That missed our marks, but beat predicting no change between like cases. The others' mean misses were: HISS 0.36 eV (17%), r²SCAN 0.39 eV (18%). At the Si and Ge of a channel, its barriers counted from H₂ in the gas were on average 0.33 eV too low (21%), and its energies to free an H atom 0.48 eV too high (18%). Some of the measured barriers count from H₂ dissolved in the oxide, which could move that first error by 0.1 eV (6%) either way. Those are all in Si, SiGe, SiC or SiO₂, and no other material's, passivant's or step's energy was checked. On SiO₂ on strained Si₀.₇₅Ge₀.₂₅(001): The disorder of so small a cell leaves a built-in field of about 0.5 V/nm in the film, in HSE06, which shifts its levels with depth. The alloy's order has two planes of pure Si and two of half Ge in turn, which a trend with depth will follow. The three planes beside interface 2 have no Ge."}, {"for": ["H₂"], "about": "Plane-wave PAW DFT, with waves that fade out about a cutoff of 510 eV and end at 561, the one k-point (¼, ¼, ¼) and 0.01 eV of Gaussian smearing. A learned potential proposed each route, and r²SCAN and HSE06 each relaxed its ends and its elastic band, unless a member's note says otherwise. The other hybrids are single points on HSE06's path, and the other functionals on r²SCAN's. Each member has its own lowest route, so the partner atoms can differ, as well as what the series changes. A route has a start and an end. Each is this route's own local minimum, with the reactants or the products side by side, and their lowest form can lie well under it. Against 10 measured activation energies of H₂'s reaction with dangling bonds and of the H's loss, with zero-point terms, HSE06 was 0.35 eV off on average (16% of their size). That missed our marks, but beat predicting no change between like cases. The others' mean misses were: HISS 0.36 eV (17%), r²SCAN 0.39 eV (18%). At the Si and Ge of a channel, its barriers counted from H₂ in the gas were on average 0.33 eV too low (21%), and its energies to free an H atom 0.48 eV too high (18%). Some of the measured barriers count from H₂ dissolved in the oxide, which could move that first error by 0.1 eV (6%) either way. Those are all in Si, SiGe, SiC or SiO₂, and no other material's, passivant's or step's energy was checked. On SiO₂ on strained Si₀.₇₅Ge₀.₂₅(001): The disorder of so small a cell leaves a built-in field of about 0.5 V/nm in the film, in HSE06, which shifts its levels with depth. The alloy's order has two planes of pure Si and two of half Ge in turn, which a trend with depth will follow. The three planes beside interface 2 have no Ge."}], "members": [{"member": "HF", "note": "In HSE06 and r²SCAN the program warned that an end may lie above its minimum, which would make the barrier from it too low. In r²SCAN another route's end, with the products placed otherwise, lies 0.62 eV under this one's, so the barrier from there is that much higher.", "HSE06": 1.5, "HISS": 1.67, "r²SCAN": 1.48, "r²SCAN+rVV10": 1.47, "RPBE": 1.29}, {"member": "H₂", "note": "In r²SCAN another route's end, with the products placed otherwise, lies 0.21 eV under this one's, so the barrier from there is that much higher.", "HSE06": 1.41, "HISS": 1.54, "r²SCAN": 1.34, "r²SCAN+rVV10": 1.33, "RPBE": 1.34}], "agreement": {"margin": 0.05, "all methods": {"on_each_member's_sign": {"agree": 2, "disagree": 0}, "on_each_pair's_order": {"agree": 0, "disagree": 0, "too_close_to_tell": 1}}, "HISS against HSE06": {"on_each_member's_sign": {"agree": 2, "disagree": 0}, "on_each_pair's_order": {"agree": 1, "disagree": 0}, "mean_difference": 0.15, "mean_absolute_difference_as_percent_of_the_mean_size": 10.3, "mean_absolute_difference_in_changes_between_members_as_percent_of_their_mean_size": 44.4}, "r²SCAN against HSE06": {"on_each_member's_sign": {"agree": 2, "disagree": 0}, "on_each_pair's_order": {"agree": 1, "disagree": 0}, "mean_difference": -0.045, "mean_absolute_difference_as_percent_of_the_mean_size": 3.1, "mean_absolute_difference_in_changes_between_members_as_percent_of_their_mean_size": 55.6}, "r²SCAN+rVV10 against HSE06": {"on_each_member's_sign": {"agree": 2, "disagree": 0}, "on_each_pair's_order": {"agree": 1, "disagree": 0}, "mean_difference": -0.055, "mean_absolute_difference_as_percent_of_the_mean_size": 3.8, "mean_absolute_difference_in_changes_between_members_as_percent_of_their_mean_size": 55.6}, "RPBE against HSE06": {"on_each_member's_sign": {"agree": 2, "disagree": 0}, "on_each_pair's_order": {"agree": 0, "disagree": 0, "too_close_to_tell": 1}, "mean_difference": -0.14, "mean_absolute_difference_as_percent_of_the_mean_size": 9.6, "mean_absolute_difference_in_changes_between_members_as_percent_of_their_mean_size": 155.6}}}, {"quantity": "the reaction energy, in eV", "methods_and_checks": [{"for": ["HF"], "about": "Plane-wave PAW DFT, with waves that fade out about a cutoff of 510 eV and end at 561, the one k-point (¼, ¼, ¼) and 0.01 eV of Gaussian smearing. A learned potential proposed each route, and r²SCAN and HSE06 each relaxed its ends and its elastic band, unless a member's note says otherwise. The other hybrids are single points on HSE06's path, and the other functionals on r²SCAN's. Each member has its own lowest route, so the partner atoms can differ, as well as what the series changes. A route has a start and an end. Each is this route's own local minimum, with the reactants or the products side by side, and their lowest form can lie well under it. A site alone was relaxed once from the clean stack's structure, with no search for lower forms. Against 10 measured activation energies of H₂'s reaction with dangling bonds and of the H's loss, with zero-point terms, HSE06 was 0.35 eV off on average (16% of their size). That missed our marks, but beat predicting no change between like cases. The others' mean misses were: HISS 0.36 eV (17%), r²SCAN 0.39 eV (18%). At the Si and Ge of a channel, its barriers counted from H₂ in the gas were on average 0.33 eV too low (21%), and its energies to free an H atom 0.48 eV too high (18%). Some of the measured barriers count from H₂ dissolved in the oxide, which could move that first error by 0.1 eV (6%) either way. Those are all in Si, SiGe, SiC or SiO₂, and no other material's, passivant's or step's energy was checked. On SiO₂ on strained Si₀.₇₅Ge₀.₂₅(001): The disorder of so small a cell leaves a built-in field of about 0.5 V/nm in the film, in HSE06, which shifts its levels with depth. The alloy's order has two planes of pure Si and two of half Ge in turn, which a trend with depth will follow. The three planes beside interface 2 have no Ge."}, {"for": ["H₂"], "about": "Plane-wave PAW DFT, with waves that fade out about a cutoff of 510 eV and end at 561, the one k-point (¼, ¼, ¼) and 0.01 eV of Gaussian smearing. A learned potential proposed each route, and r²SCAN and HSE06 each relaxed its ends and its elastic band, unless a member's note says otherwise. The other hybrids are single points on HSE06's path, and the other functionals on r²SCAN's. Each member has its own lowest route, so the partner atoms can differ, as well as what the series changes. A route has a start and an end. Each is this route's own local minimum, with the reactants or the products side by side, and their lowest form can lie well under it. Against 10 measured activation energies of H₂'s reaction with dangling bonds and of the H's loss, with zero-point terms, HSE06 was 0.35 eV off on average (16% of their size). That missed our marks, but beat predicting no change between like cases. The others' mean misses were: HISS 0.36 eV (17%), r²SCAN 0.39 eV (18%). At the Si and Ge of a channel, its barriers counted from H₂ in the gas were on average 0.33 eV too low (21%), and its energies to free an H atom 0.48 eV too high (18%). Some of the measured barriers count from H₂ dissolved in the oxide, which could move that first error by 0.1 eV (6%) either way. Those are all in Si, SiGe, SiC or SiO₂, and no other material's, passivant's or step's energy was checked. On SiO₂ on strained Si₀.₇₅Ge₀.₂₅(001): The disorder of so small a cell leaves a built-in field of about 0.5 V/nm in the film, in HSE06, which shifts its levels with depth. The alloy's order has two planes of pure Si and two of half Ge in turn, which a trend with depth will follow. The three planes beside interface 2 have no Ge."}], "members": [{"member": "HF", "note": "In HSE06 and r²SCAN the program warned that an end may lie above its minimum, which would make the barrier from it too low. In r²SCAN another route's end, with the products placed otherwise, lies 0.62 eV under this one's, so the barrier from there is that much higher.", "HSE06": -0.16, "HISS": -0.22, "r²SCAN": -0.25, "r²SCAN+rVV10": -0.24, "RPBE": -0.08}, {"member": "H₂", "note": "In r²SCAN another route's end, with the products placed otherwise, lies 0.21 eV under this one's, so the barrier from there is that much higher.", "HSE06": 0.04, "HISS": 0.12, "r²SCAN": 0.14, "r²SCAN+rVV10": 0.14, "RPBE": 0.0}], "agreement": {"margin": 0.05, "all methods": {"on_each_member's_sign": {"agree": 1, "disagree": 0, "too_close_to_tell": 1}, "on_each_pair's_order": {"agree": 1, "disagree": 0}}, "HISS against HSE06": {"on_each_member's_sign": {"agree": 1, "disagree": 0, "too_close_to_tell": 1}, "on_each_pair's_order": {"agree": 1, "disagree": 0}, "mean_difference": 0.01, "mean_absolute_difference_as_percent_of_the_mean_size": 70.0, "mean_absolute_difference_in_changes_between_members_as_percent_of_their_mean_size": 70.0}, "r²SCAN against HSE06": {"on_each_member's_sign": {"agree": 1, "disagree": 0, "too_close_to_tell": 1}, "on_each_pair's_order": {"agree": 1, "disagree": 0}, "mean_difference": 0.005, "mean_absolute_difference_as_percent_of_the_mean_size": 95.0, "mean_absolute_difference_in_changes_between_members_as_percent_of_their_mean_size": 95.0}, "r²SCAN+rVV10 against HSE06": {"on_each_member's_sign": {"agree": 1, "disagree": 0, "too_close_to_tell": 1}, "on_each_pair's_order": {"agree": 1, "disagree": 0}, "mean_difference": 0.01, "mean_absolute_difference_as_percent_of_the_mean_size": 90.0, "mean_absolute_difference_in_changes_between_members_as_percent_of_their_mean_size": 90.0}, "RPBE against HSE06": {"on_each_member's_sign": {"agree": 1, "disagree": 0, "too_close_to_tell": 1}, "on_each_pair's_order": {"agree": 1, "disagree": 0}, "mean_difference": 0.02, "mean_absolute_difference_as_percent_of_the_mean_size": 60.0, "mean_absolute_difference_in_changes_between_members_as_percent_of_their_mean_size": 60.0}}}, {"quantity": "the top's height over the separated reactants, with the site neutral, any molecule in the gas and any carrier at the band edge of Si₀.₇₅Ge₀.₂₅, in eV", "methods_and_checks": [{"for": ["HF"], "about": "Plane-wave PAW DFT, with waves that fade out about a cutoff of 510 eV and end at 561, the one k-point (¼, ¼, ¼) and 0.01 eV of Gaussian smearing. A learned potential proposed each route, and r²SCAN and HSE06 each relaxed its ends and its elastic band, unless a member's note says otherwise. The other hybrids are single points on HSE06's path, and the other functionals on r²SCAN's. Each member has its own lowest route, so the partner atoms can differ, as well as what the series changes. A route has a start and an end. Each is this route's own local minimum, with the reactants or the products side by side, and their lowest form can lie well under it. A site alone was relaxed once from the clean stack's structure, with no search for lower forms. Against 10 measured activation energies of H₂'s reaction with dangling bonds and of the H's loss, with zero-point terms, HSE06 was 0.35 eV off on average (16% of their size). That missed our marks, but beat predicting no change between like cases. The others' mean misses were: HISS 0.36 eV (17%), r²SCAN 0.39 eV (18%). At the Si and Ge of a channel, its barriers counted from H₂ in the gas were on average 0.33 eV too low (21%), and its energies to free an H atom 0.48 eV too high (18%). Some of the measured barriers count from H₂ dissolved in the oxide, which could move that first error by 0.1 eV (6%) either way. Those are all in Si, SiGe, SiC or SiO₂, and no other material's, passivant's or step's energy was checked. On SiO₂ on strained Si₀.₇₅Ge₀.₂₅(001): The disorder of so small a cell leaves a built-in field of about 0.5 V/nm in the film, in HSE06, which shifts its levels with depth. The alloy's order has two planes of pure Si and two of half Ge in turn, which a trend with depth will follow. The three planes beside interface 2 have no Ge."}, {"for": ["H₂"], "about": "Plane-wave PAW DFT, with waves that fade out about a cutoff of 510 eV and end at 561, the one k-point (¼, ¼, ¼) and 0.01 eV of Gaussian smearing. A learned potential proposed each route, and r²SCAN and HSE06 each relaxed its ends and its elastic band, unless a member's note says otherwise. The other hybrids are single points on HSE06's path, and the other functionals on r²SCAN's. Each member has its own lowest route, so the partner atoms can differ, as well as what the series changes. A route has a start and an end. Each is this route's own local minimum, with the reactants or the products side by side, and their lowest form can lie well under it. Against 10 measured activation energies of H₂'s reaction with dangling bonds and of the H's loss, with zero-point terms, HSE06 was 0.35 eV off on average (16% of their size). That missed our marks, but beat predicting no change between like cases. The others' mean misses were: HISS 0.36 eV (17%), r²SCAN 0.39 eV (18%). At the Si and Ge of a channel, its barriers counted from H₂ in the gas were on average 0.33 eV too low (21%), and its energies to free an H atom 0.48 eV too high (18%). Some of the measured barriers count from H₂ dissolved in the oxide, which could move that first error by 0.1 eV (6%) either way. Those are all in Si, SiGe, SiC or SiO₂, and no other material's, passivant's or step's energy was checked. On SiO₂ on strained Si₀.₇₅Ge₀.₂₅(001): The disorder of so small a cell leaves a built-in field of about 0.5 V/nm in the film, in HSE06, which shifts its levels with depth. The alloy's order has two planes of pure Si and two of half Ge in turn, which a trend with depth will follow. The three planes beside interface 2 have no Ge."}], "members": [{"member": "HF", "note": "In HSE06 and r²SCAN the program warned that an end may lie above its minimum, which would make the barrier from it too low. In r²SCAN another route's end, with the products placed otherwise, lies 0.62 eV under this one's, so the barrier from there is that much higher.", "HSE06": 1.58, "HISS": 1.66, "r²SCAN": 1.23, "r²SCAN+rVV10": 1.06, "RPBE": 1.77}, {"member": "H₂", "note": "In r²SCAN another route's end, with the products placed otherwise, lies 0.21 eV under this one's, so the barrier from there is that much higher.", "HSE06": 2.24, "HISS": 2.39, "r²SCAN": 2.2, "r²SCAN+rVV10": 2.1, "RPBE": 2.44}], "agreement": {"margin": 0.05, "all methods": {"on_each_member's_sign": {"agree": 2, "disagree": 0}, "on_each_pair's_order": {"agree": 1, "disagree": 0}}, "HISS against HSE06": {"on_each_member's_sign": {"agree": 2, "disagree": 0}, "on_each_pair's_order": {"agree": 1, "disagree": 0}, "mean_difference": 0.115, "mean_absolute_difference_as_percent_of_the_mean_size": 6.0, "mean_absolute_difference_in_changes_between_members_as_percent_of_their_mean_size": 10.6}, "r²SCAN against HSE06": {"on_each_member's_sign": {"agree": 2, "disagree": 0}, "on_each_pair's_order": {"agree": 1, "disagree": 0}, "mean_difference": -0.195, "mean_absolute_difference_as_percent_of_the_mean_size": 10.2, "mean_absolute_difference_in_changes_between_members_as_percent_of_their_mean_size": 47.0}, "r²SCAN+rVV10 against HSE06": {"on_each_member's_sign": {"agree": 2, "disagree": 0}, "on_each_pair's_order": {"agree": 1, "disagree": 0}, "mean_difference": -0.33, "mean_absolute_difference_as_percent_of_the_mean_size": 17.3, "mean_absolute_difference_in_changes_between_members_as_percent_of_their_mean_size": 57.6}, "RPBE against HSE06": {"on_each_member's_sign": {"agree": 2, "disagree": 0}, "on_each_pair's_order": {"agree": 1, "disagree": 0}, "mean_difference": 0.195, "mean_absolute_difference_as_percent_of_the_mean_size": 10.2, "mean_absolute_difference_in_changes_between_members_as_percent_of_their_mean_size": 1.5}}}]}